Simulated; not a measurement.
{"formula": "YAu3Si2", "space_group": "C2/m", "property": "surface energy and work function", "of": {"face": "(1 0 0)", "terminations": ["Au, with Si at 0.52 Å beneath it as cut", "Au, with Y at 0.23 Å beneath it as cut"]}, "method": {"name": "r²SCAN on a slab", "program": "dft", "known_error": "In our r²SCAN tests, work functions were 0.2 eV too low on average and up to 0.7 (37 faces of 16 crystals), and five elements' mean surface energies within 21% of measurement; compounds' are untested."}, "notes": ["The surface stress is rough: in our test on one face of a metal, it went from 0.8 to 1.9 N/m with the mesh and the thickness.", "The cut breaks 12.6 Y–Si (3.18 to 3.35 Å), 9.5 Au–Si (2.51 to 2.54 Å), 6.3 Au–Au (2.97 Å) and 6.3 Y–Au (3.15 to 3.33 Å) bonds per nm², for the two new faces together.", "The slab's two sides differ, so its energy and stress are their means, and any pair of numbers is in the order of the terminations.", "The slab is bare and stoichiometric. A learned potential (PET-OMat) chose its cut and starting positions, from which r²SCAN relaxed it, with its middle held. A reconstruction may have been missed, and no other thickness was tried.", "The values leave out spin–orbit coupling."], "values": {"mean_surface_energy_J_per_m2": 1.06, "work_function_eV": [5.11, 3.86], "mean_tensile_surface_stress_averaged_over_directions_N_per_m": 1.6, "outer_atoms_move_out_from_slab_middle_A": [{"Au": -0.45}, {"Au": -0.15}]}, "structure": {"cell": {"a": 15.784, "b": 4.306, "c": 7.372, "beta": 115.23}, "sites": [["Y", "4i", 0.1479, 0, 0.0725], ["Au", "4i", 0.0453, 0, 0.3577], ["Au", "4i", 0.3185, 0, 0.6018], ["Au", "4i", 0.3681, 0, 0.2412], ["Si", "4i", 0.1891, 0, 0.6927], ["Si", "4i", 0.4914, 0, 0.8355]], "relaxed_in": "r²SCAN", "starting_structure": "a calculated one from the Alexandria database", "slab": {"atoms": 24, "thickness_A": 14.3, "surface_cell": {"a": 4.31, "b": 7.37, "gamma": 90.0}}}, "ground_state": {"method": "r²SCAN", "program": "dft", "energy_above_hull_meV_per_atom": 27, "magnetic_order": "none"}, "notes_on_the_results": {"notes": ["Another cut of this face gives 1.25 J/m²."]}, "run_times": {"this_property": ["The learned potential PET-OMat, first guess at the structure, which DFT may not use (12 atoms): 12 s on 4 vCPUs (AMD EPYC).", "The learned potential PET-OMat, screening and relaxations of candidate slabs, 3 runs (at most 112 atoms): from 46 s (1 face) to 4.2 min (15 faces) on 16 vCPUs (Intel Xeon), summing to 5.9 min.", "r²SCAN relaxation in a fixed cell, 4 runs (cell with vacuum): from 45 s (24 atoms, 45 k-points, 7 steps) to 1.8 min (60 atoms, 15 k-points, 9 steps) on 16 vCPUs (Intel Xeon), summing to 4.5 min.", "r²SCAN single point, 7 runs: from 40 s (24 atoms, 104 k-points, cell with vacuum) to 2.1 min (60 atoms, 32 k-points, cell with vacuum) on 16 vCPUs (Intel Xeon), summing to 8.8 min.", "Together these used 5.1 vCPU-hours.", "These runs were for 4 cuts of its faces together."]}}